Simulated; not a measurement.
{"formula": "MnAsTe4", "space_group": "P2/m", "property": "relaxed structure and formation energy", "method": {"name": "r²SCAN+rVV10", "program": "dft", "known_error": "On layered crystals in our tests, it missed measured formation enthalpies by 0.08 eV per atom and volumes by 1.9% on average. Its competing phases and elements may have used any of our builds. Put on one zero, their energies agreed within 0.13 meV per atom in nine of ten, but about one magnetic run in fifty ended in another state."}, "notes": ["A learned potential took the relaxation's first steps, and DFT finished it. No distortion of lower symmetry was looked for, except any that an order of spins or orbitals brings, so the crystal may be unstable against one.", "The values with spin–orbit coupling rest on a further run, with no atom moved and the spins started along c. All the others leave it out.", "The hull is built from a list of measured and predicted phases of these elements, in the same method. Most of those were relaxed by a learned potential and then loosely by DFT, which in a few left the potential's cell as it was.", "In our tests the cohesive energies of 22 transition metals missed by 0.4 eV per atom on average, and a compound carries its elements' errors in proportion.", "The states at the Fermi level are averaged over about 0.1 eV.", "A label such as Te1 counts that element's sites, in the structure's order.", "The formation energy is relative to antiferromagnetic δ-Mn (lower in r²SCAN+rVV10 than its usual form), grey As and trigonal Te.", "Our list of phases has no other structure of this formula, so none was compared.", "r²SCAN+rVV10 can give a metal moments that are too large, or that the real one lacks, and can choose the wrong order."], "caution": "Some of these results are doubtful; see the notes after them.", "values": {"formation_energy_eV_per_atom": -0.146, "energy_above_hull_meV_per_atom": 62, "cohesive_energy_eV_per_atom": 2.9, "band_gap_eV": 0.0, "states_at_fermi_level_per_eV_per_atom": 0.53, "unenhanced_sommerfeld_coefficient_mJ_per_K2_per_mol_of_atoms": 1.25, "density_g_per_cm3": 6.4, "volume_Å3_per_atom": 27.68, "magnetic_order": "ferromagnetic", "kind_of_order_is_decided_in_this_method": false, "net_moment_μB_per_formula_unit": 2.66, "formation_energy_with_spin_orbit_eV_per_atom": -0.152, "band_gap_with_spin_orbit_eV": 0.0, "states_at_fermi_level_with_spin_orbit_per_eV_per_atom": 0.48, "dimensions_of_bonding": 2, "is_polar": false, "nearest_neighbours_Å": {"Mn–Te": 2.69, "As–Te": 2.84}, "neighbours": {"Mn": "6 Te (4 at 2.69 and 2 at 2.70 Å) [MnTe₆ octahedron]", "As": "6 Te at 2.84 Å", "Te1": "1 Mn at 2.70 Å and 2 As at 2.84 Å", "Te2": "2 Mn at 2.69 Å and 1 As at 2.84 Å"}, "shortest_distances_of_other_pairs_Å": {"Mn–Mn": 3.81}, "lowest_mixture_of_other_formulas": [{"formula": "MnTe2", "space_group": "P-3m1", "share_of_atoms": 0.5, "formation_energy_eV_per_atom": -0.41, "structure_is_by_analogy": true}, {"formula": "As2Te3", "space_group": "C2/m", "share_of_atoms": 0.417, "formation_energy_eV_per_atom": -0.007, "structure_is_from": "the Materials Project"}, {"formula": "Te", "share_of_atoms": 0.083}], "energy_above_that_mixture_meV_per_atom": 62}, "structure": {"cell": {"a": 6.755, "b": 3.811, "c": 6.9, "beta": 110.78}, "sites": [["Mn", "1a", 0, 0, 0], ["As", "1f", 0, 0.5, 0.5], ["Te", "2m", 0.2608, 0, 0.7808], ["Te", "2n", 0.2481, 0.5, 0.2434]], "relaxed_in": "r²SCAN+rVV10", "before_relaxation": {"source": "a calculated one from the Alexandria database", "space_group": "P2/m", "cell": {"a": 6.894, "b": 3.774, "c": 7.004, "beta": 110.15}, "sites": [["Mn", "1a", 0, 0, 0], ["As", "1f", 0, 0.5, 0.5], ["Te", "2m", 0.2541, 0, 0.7855], ["Te", "2n", 0.2404, 0.5, 0.2389]]}}, "notes_on_the_results": {"notes": ["The strongest bonds, judged by their lengths, form layers, and the shortest contact between those is Te–Te at 3.56 Å.", "The MnTe₂ in the mixture lies 5 meV per atom below a measured form, which is in space group Pa-3 (COD 1011352).", "The magnetic order is undecided, since the lowest states are too close to rank with confidence."]}, "run_times": {"relaxation_and_ground_state": ["The learned potential PET-OMat, first guess at the structure, which DFT may not use (6 atoms): 13 s on 4 vCPUs (AMD EPYC).", "r²SCAN+rVV10 single point (6 atoms, 54 k-points, spin-polarised): 14 s on 4 vCPUs (AMD EPYC).", "r²SCAN+rVV10 single point, 15 runs (spin-polarised, light settings): from 5 s (12 atoms, 5×5×5 k-mesh) to 25 s (24 atoms, 72 k-points) on 16 vCPUs, summing to 2.7 min.", "r²SCAN+rVV10 relaxation, 6 runs (spin-polarised): from 22 s (6 atoms, 240 k-points, 8 steps) to 2.0 min (24 atoms, 140 k-points, 5 steps) on 16 vCPUs (AMD EPYC), summing to 4.5 min.", "r²SCAN+rVV10 single point with band energies (6 atoms, 560 k-points, bands at 384 k-points, spin-polarised): 19 s on 16 vCPUs (AMD EPYC).", "r²SCAN+rVV10 single point with density of states (6 atoms, 128 k-points, 1,024-point k-mesh for the density of states, spin-polarised): 14 s on 16 vCPUs (AMD EPYC).", "r²SCAN+rVV10+SOC single point with density of states (6 atoms, 128 k-points, 1,024-point k-mesh for the density of states): 79 s on 16 vCPUs (Intel Xeon).", "Together these used 2.4 vCPU-hours."]}}